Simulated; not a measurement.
{"formula": "Cd3SeS2", "space_group": "Fdd2", "property": "point defect", "of": {"defect": "F on S's site", "site": ["S", "8a", 0, 0, 0.6293]}, "method": {"name": "r²SCAN+rVV10 supercell at one k-point, searched from several starting structures in PBEsol, corrected for its size, and set against HSE06's band edges", "program": "VASP 6.6.1, with our DFT code for the band edges and the permittivity, and pydefect 0.10.1 for the correction"}, "notes": ["The remaining notes are on the crystal's structure and ground state.", "The gap in r²SCAN+rVV10 is typically 20 to 30% too narrow, by our tests."], "caution": "Some of these results are doubtful; see the notes after them.", "values": {"host_band_gap_eV": 1.89, "stable_charges": [1, -1], "further_charges_may_be_stable": true, "transition_levels": [{"charges": "+1/-1", "above_valence_band_eV": 1.82, "below_conduction_band_eV": 0.07}], "formation_energy_with_fermi_level_at_valence_band_top_eV": {"+1": -0.44, "-1": 3.2}, "formation_energy_with_fermi_level_in_mid_gap_eV": 0.51, "growth_for_these_energies": {"favours_the_defect": "most", "chemical_potentials_from_elements_at_0_K_eV": {"F": -3.79, "S": -1.57}, "in_equilibrium_with": ["elemental Cd", "solid CdS from the Materials Project", "solid CdF₂ from the Materials Project"]}}, "structure": {"cell": {"a": 8.391, "b": 25.18, "c": 11.857}, "sites": [["Cd", "16b", 0.0003, 0.2462, 0], ["Cd", "16b", 0.007, 0.0815, 0.5045], ["Cd", "16b", 0.0073, 0.4174, 0.5066], ["Se", "16b", 0.0007, 0.3317, 0.1283], ["S", "8a", 0, 0, 0.1292], ["S", "8a", 0, 0, 0.6293], ["S", "16b", 0.0004, 0.1656, 0.1284]], "relaxed_in": "r²SCAN+rVV10", "starting_structure": "a calculated one from the Alexandria database"}, "ground_state": {"method": "r²SCAN+rVV10", "program": "our DFT code", "energy_above_hull_meV_per_atom": 5, "magnetic_order": "none"}, "notes_on_the_results": {"notes": ["Charges from +1 to −1 were calculated, in a supercell of 72 atoms whose images lie 11.9 Å apart. There, at one mean-value k-point, away from Γ, VASP relaxed 15 defect structures with PBEsol, and then, with r²SCAN+rVV10, the best at each charge that the defect held. A relaxation stops, often at its first step in the second functional, once it is predicted to gain under 4 meV more in the first or 8 meV in the second, and that gain is counted. One that runs out of steps may have up to 50 meV left. The size correction (after Kumagai and Oba) uses a static permittivity of 9.3. Of three sites it is on the one that is lowest at a charge of +1, by 0.02 and 0.05 eV in PBEsol. Its other charges were started only there, and on another site its levels may differ.", "Aligned by the mean electrostatic potential, HSE06's valence-band top lies 0.33 eV below r²SCAN+rVV10's, and its conduction-band bottom 0.25 eV above r²SCAN+rVV10's, whose gap is 1.31 eV with the supercell's settings. Unless it is said below, a deep level stays put while those edges move, so its depth changes by that edge's shift.", "The level (+1/−1) takes more than one electron at once, but there the charge 0 lies 0.05 eV higher by a hydrogen-like estimate, so near that a negative U isn't shown.", "At a charge of +1, it has 3 Cd at 2.34 to 2.36 Å, where S had 4 Cd at 2.53 Å (of which 1 Cd is now 3.36 Å away), and lies 0.4 Å off the site. At a charge of −1, it has 3 Cd at 2.20 to 2.35 Å, where S had 4 Cd at 2.53 Å (of which 1 Cd is now 3.27 Å away), and lies 1.4 Å off the site.", "These energies put the crystal 5 meV per atom above its competing phases of other formulas, which is within the functional's error, so it is taken as level with them, which narrows the chemical potentials' range or fixes them.", "F₂ is taken as no richer than at 1000 K and 1 bar, and all else is at 0 K. With the Fermi level less than 0.44 eV above the valence-band top its energy is below zero, so it would form until it had pushed the Fermi level back.", "The level (+1/−1) lies so near the conduction-band bottom that the charge −1 may not be stable. Only the nearest neighbours are listed, so longer bonds may be left out."], "on_the_method": {"known_error": "Twenty donors' levels were 0.15 eV from measured ones on average, but the seven deeper than 0.1 eV were 0.4 off and the worst 1.4; formation energies were 0.5 eV off for Schottky and Frenkel pairs, nearly all in halides, and a like calculation of neutral oxygen vacancies was 0.8 eV off."}}, "run_times": {"this_property": ["Our DFT code, r²SCAN single point (24 atoms, 25 k-points): 76 s on 4 vCPUs (AMD EPYC).", "Our DFT code, r²SCAN single point (24 atoms, 75 k-points): 25 s on 16 vCPUs (AMD EPYC).", "Our DFT code, r²SCAN single point with band energies (24 atoms, 25 k-points, bands at 33 k-points): 31 s on 16 vCPUs (AMD EPYC).", "Our DFT code, r²SCAN single point with band energies (24 atoms, 25 k-points, bands at 4 k-points): 43 s on 4 vCPUs (AMD EPYC).", "Our DFT code, HSE06 single point (24 atoms, 32 k-points): 5.1 min on 32 vCPUs (AMD EPYC).", "Our DFT code, r²SCAN single point with band energies (24 atoms, 32 k-points, bands at 4 k-points): 32 s on 4 vCPUs (AMD EPYC).", "Our DFT code, r²SCAN DFPT Γ-point phonons, permittivity and Born charges with their ground state (24 atoms, 48 k-points, 160-point k-mesh for the density and further k-points of its own for the field's response): 8.0 min on 16 vCPUs (AMD EPYC).", "pydefect, finite-size charge corrections, 13 runs: 2 to 3 s each on 4 vCPUs (AMD EPYC), summing to 29 s.", "Its runs, timed or not, include those on the perfect crystal, and any on an element, but not those behind its hull of competing phases."]}}